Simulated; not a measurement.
{"material": "amorphous La₄₇Hf₃₀Al₂₃ oxide", "family": "amorphous high-κ oxides", "design": {"base": "La", "second": "Hf", "second_percent": 30, "third": "Al", "third_percent": 23, "fourth": null, "fourth_percent": 0, "nitrogen": 0}, "nominal_atomic_percent": {"Al": 8.68, "Hf": 11.32, "La": 17.74, "O": 62.26}, "method": "One cell of this glass, which learned potentials quenched from the melt and DFT then relaxed. One cell's values scatter about the glass's. Springs kept the hot anions from pairing. So fast a quench leaves more disorder than a real glass has, and the composition may really crystallise or unmix. VASP then calculated the cells in r²SCAN+rVV10 at one k-point, without spin. A cell counts as relaxed if no force is over 0.15 eV/Å. A learned potential proposes how the ions follow a strain or a field, and directions in which it slides are pinned. That can leave one cell's modulus a fifth too high. The moduli are Voigt's averages, an upper bound. Neighbours are counted within 1.32 times the cation's usual distance to its three nearest anions, and their means are over the cations. The mean bond length averages each kind of bond's median. The formation energy is from the elements' crystals and molecules, whose runs had their own cutoff and k-meshes, with no correction. The electrons' responses are plain r²SCAN's. The spectrum is of independent electrons on a finer mesh, with the empty bands raised by HSE06's shift. Tauc's line is fitted where α is 30,000 to 200,000 per cm, and no gap is given where it ends well below the cells' lowest transitions. The index is at 633 nm, from ε∞ in a finite field, with that spectrum's dispersion.", "check_against_measurements": {"summary": "Against measurements on dense films and bulk glasses of oxides and oxynitrides, this method's mean error, and its root-mean-square error in a change, were: density 1% low and 5% (45 cases); Young's modulus 18% low and 21% (29 cases); index 1% high and 3% (34 cases); dielectric constant κ 3% low and 37% (76 cases); Tauc gap 13% low and 23% (31 cases, and 1 with no value). Over amorphous materials of all sorts, they were 1% high and 2% for 50 bond lengths, and 1% high and 13% for 53 coordination numbers. No formation energy or thermal conductivity was compared.", "properties": {"density": {"bar": "met", "least_change_taken_as_resolved": "12%"}, "Young's modulus": {"bar": "missed, with an error in a change of 21% (23% among films), against a bar of 11% and 64% for predicting no change", "least_change_taken_as_resolved": "26%"}, "refractive index": {"bar": "missed, with an error in a change of 4.1% among films, against a bar of 3.5% and 19% for predicting no change", "least_change_taken_as_resolved": "7%"}, "dielectric constant κ": {"bar": "missed, with an error in a change of 37% (45% among films), against a bar of 15% and 90% for predicting no change", "least_change_taken_as_resolved": "57%"}, "Tauc gap": {"bar": "missed, with an error in a change of 23%, against a bar of 9% and 39% for predicting no change", "least_change_taken_as_resolved": "26%"}, "mean bond length": {"bar": "missed, with an error in a change of 2.7% among films, against a bar of 2% and 22% for predicting no change", "least_change_taken_as_resolved": "4%"}, "mean coordination number": {"bar": "missed, with an error in a change of 13% (15% among films), against a bar of 10% and 69% for predicting no change", "least_change_taken_as_resolved": "17%"}}}, "known_limit": "In the comparison with measurements, five of nine films with much La or Zr had a calculated κ of 1.6 to 1.8 times the measured one, though two of LaLuO₃ had a third too little. So a rise in κ that comes from adding either may not be real.", "atoms_in_the_cell": {"Al": 8, "Hf": 11, "La": 18, "O": 61}, "density_g_per_cm3": 6.832, "youngs_modulus_gpa": 91.683, "mean_coordination": 6.243, "mean_bond_length_angstrom": 2.27, "formation_energy_ev_per_atom": -3.653, "bulk_modulus_gpa": 90.035, "shear_modulus_gpa": 34.46, "failures": [], "structure_from_the_learned_potential": {"cubic_cell_side_angstrom": 11.152, "positions_angstrom": {"Al": [[1.917, 7.369, 7.811], [7.424, 3.353, 3.088], [7.724, 3.182, 9.465], [0.213, 10.065, 8.576], [5.445, 9.137, 9.636], [9.3, 8.269, 2.129], [6.556, 9.358, 6.397], [2.906, 9.854, 8.079]], "Hf": [[4.759, 4.754, 2.581], [1.401, 0.579, 5.581], [3.427, 11.12, 10.915], [0.899, 5.853, 2.658], [4.427, 3.359, 8.993], [8.585, 7.87, 7.845], [0.225, 10.768, 0.498], [2.316, 9.705, 3.102], [1.196, 1.708, 9.187], [5.071, 0.545, 7.119], [5.047, 0.571, 3.887]], "La": [[10.053, 2.795, 0.454], [2.167, 2.329, 2.318], [6.485, 3.428, 5.978], [5.96, 2.008, 0.741], [10.842, 7.002, 10.608], [9.019, 0.156, 3.367], [2.402, 4.077, 6.136], [7.555, 6.761, 4.589], [3.297, 6.855, 10.84], [3.794, 7.114, 4.565], [10.139, 4.75, 8.09], [5.762, 9.117, 1.646], [11.087, 7.97, 5.285], [10.317, 3.357, 4.434], [8.504, 10.398, 10.114], [9.067, 0.936, 6.957], [7.17, 6.009, 0.11], [5.353, 6.507, 7.888]], "O": [[10.331, 7.05, 7.382], [2.638, 2.656, 8.158], [1.94, 10.008, 1.177], [8.377, 3.124, 7.827], [0.091, 3.686, 6.543], [1.707, 7.724, 3.389], [7.675, 6.127, 7.187], [5.841, 2.505, 3.306], [3.485, 8.121, 8.298], [4.586, 4.392, 7.094], [3.97, 3.392, 1.387], [3.974, 5.22, 9.49], [2.931, 0.411, 3.817], [7.0, 11.008, 7.267], [4.285, 1.685, 10.264], [3.023, 11.047, 6.759], [4.157, 9.13, 3.354], [6.692, 4.393, 1.813], [6.21, 3.866, 10.045], [1.12, 9.953, 4.699], [7.994, 1.736, 10.448], [6.663, 10.954, 2.861], [5.487, 5.368, 4.41], [2.198, 6.568, 6.279], [4.758, 6.526, 1.737], [5.697, 7.811, 5.74], [5.685, 7.37, 10.166], [10.56, 0.688, 10.135], [0.427, 0.585, 7.595], [1.477, 6.085, 0.775], [1.25, 9.017, 7.534], [10.569, 0.842, 5.107], [5.474, 10.467, 5.436], [2.78, 5.014, 3.477], [4.073, 9.188, 10.971], [9.63, 9.83, 8.076], [8.121, 1.846, 5.054], [10.906, 5.782, 4.365], [7.641, 7.632, 2.029], [1.599, 2.412, 4.714], [8.618, 7.629, 9.879], [9.527, 8.837, 3.744], [6.527, 8.702, 8.158], [8.821, 4.457, 10.274], [0.154, 3.297, 9.616], [0.292, 3.875, 2.3], [5.783, 2.204, 7.972], [4.325, 0.394, 1.567], [10.371, 6.938, 1.763], [9.561, 9.798, 1.164], [1.95, 10.715, 9.386], [1.332, 6.463, 9.14], [8.605, 2.378, 2.279], [6.421, 10.156, 10.78], [1.723, 1.294, 0.066], [11.127, 9.242, 10.196], [4.755, 1.802, 5.529], [8.108, 4.449, 4.296], [4.495, 10.48, 8.795], [8.163, 8.683, 5.995], [10.977, 0.885, 1.996]]}}, "structure_relaxed_by_dft": {"cubic_cell_side_angstrom": 11.119, "positions_angstrom": {"Al": [[1.904, 7.337, 7.796], [7.398, 3.328, 3.082], [7.703, 3.182, 9.427], [0.211, 10.039, 8.553], [5.416, 9.12, 9.61], [9.257, 8.241, 2.111], [6.555, 9.339, 6.383], [2.892, 9.826, 8.049]], "Hf": [[4.744, 4.738, 2.572], [1.41, 0.583, 5.552], [3.419, 11.096, 10.886], [0.888, 5.843, 2.665], [4.418, 3.35, 8.968], [8.556, 7.838, 7.837], [0.218, 10.727, 0.484], [2.297, 9.673, 3.097], [1.193, 1.702, 9.147], [5.059, 0.551, 7.101], [5.02, 0.563, 3.869]], "La": [[10.035, 2.781, 0.454], [2.16, 2.317, 2.293], [6.479, 3.427, 5.967], [5.966, 1.978, 0.749], [10.807, 6.966, 10.579], [8.992, 0.143, 3.347], [2.402, 4.068, 6.103], [7.549, 6.742, 4.564], [3.28, 6.828, 10.815], [3.797, 7.095, 4.559], [10.131, 4.743, 8.077], [5.734, 9.07, 1.631], [11.04, 7.955, 5.279], [10.294, 3.341, 4.415], [8.45, 10.388, 10.058], [9.067, 0.959, 6.936], [7.154, 5.984, 0.112], [5.34, 6.487, 7.867]], "O": [[10.316, 7.032, 7.396], [2.652, 2.621, 8.114], [1.931, 9.977, 1.177], [8.358, 3.125, 7.788], [0.079, 3.622, 6.546], [1.696, 7.701, 3.375], [7.651, 6.092, 7.184], [5.809, 2.501, 3.299], [3.474, 8.098, 8.285], [4.58, 4.387, 7.084], [3.957, 3.383, 1.371], [3.964, 5.206, 9.473], [2.898, 0.412, 3.824], [7.003, 10.983, 7.248], [4.287, 1.683, 10.233], [3.02, 10.998, 6.718], [4.147, 9.125, 3.358], [6.673, 4.371, 1.807], [6.202, 3.894, 9.997], [1.096, 9.921, 4.687], [7.974, 1.73, 10.4], [6.642, 10.924, 2.834], [5.472, 5.352, 4.403], [2.211, 6.541, 6.266], [4.738, 6.522, 1.738], [5.694, 7.8, 5.737], [5.676, 7.372, 10.15], [10.535, 0.679, 10.075], [0.434, 0.574, 7.556], [1.471, 6.078, 0.792], [1.245, 8.986, 7.51], [10.539, 0.841, 5.081], [5.474, 10.44, 5.424], [2.77, 5.0, 3.482], [4.044, 9.155, 10.938], [9.6, 9.802, 8.051], [8.081, 1.836, 5.013], [10.859, 5.771, 4.373], [7.596, 7.603, 2.039], [1.596, 2.422, 4.682], [8.585, 7.594, 9.866], [9.486, 8.791, 3.732], [6.523, 8.695, 8.148], [8.81, 4.449, 10.241], [0.177, 3.303, 9.601], [0.278, 3.867, 2.283], [5.79, 2.194, 7.966], [4.291, 0.405, 1.583], [10.307, 6.889, 1.754], [9.526, 9.759, 1.15], [1.941, 10.686, 9.353], [1.327, 6.405, 9.111], [8.548, 2.341, 2.243], [6.367, 10.183, 10.749], [1.717, 1.287, 0.053], [11.102, 9.201, 10.159], [4.726, 1.802, 5.516], [8.092, 4.436, 4.273], [4.475, 10.456, 8.764], [8.165, 8.652, 5.982], [10.941, 0.882, 1.987]]}}, "run_times": ["melt and quench on the learned potential PET-MAD-S 1.6 (with VASP's single points, to correct its pressure), 6 runs (98 to 101 atoms): 4,221 to 10,005 s each on 4 vCPUs (AMD EPYC, Intel Xeon).", "r²SCAN+rVV10 relaxation in VASP, 6 runs (98 to 101 atoms): 419 to 1,630 s each on 16 vCPUs (AMD EPYC, Intel Xeon).", "r²SCAN response to a field in VASP, 4 runs (98 to 101 atoms): 1,886 to 6,066 s each on 16 vCPUs (AMD EPYC, Intel Xeon).", "r²SCAN+rVV10 force constants in VASP, 4 runs (98 to 101 atoms): 1,021 to 2,102 s each on 16 vCPUs (AMD EPYC, Intel Xeon).", "r²SCAN+rVV10 elastic constants in VASP, 6 runs (98 to 101 atoms): 1,782 to 4,962 s each on 16 vCPUs (AMD EPYC, Intel Xeon).", "HSE06 levels in VASP, 4 runs (98 to 101 atoms): 327 to 574 s each on 16 vCPUs (AMD EPYC, Intel Xeon).", "r²SCAN optical spectrum in VASP, 4 runs (98 to 101 atoms): 981 to 1,222 s each on 16 vCPUs (AMD EPYC)."]}